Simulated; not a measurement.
{"formula": "K3Mn2PaSe6", "space_group": "C2/m", "property": "relaxed structure and formation energy", "method": {"name": "r²SCAN+rVV10", "program": "dft", "known_error": "On compounds of Pa to Cm in our tests, with or without rVV10, it missed over 50 measured formation enthalpies by 0.07 to 0.08 eV per atom and 147 volumes by 2.2% on average. Its competing phases and elements may have used any of our builds. Put on one zero, their energies agreed within 0.13 meV per atom in nine of ten, but about one magnetic run in fifty ended in another state."}, "notes": ["A learned potential took the relaxation's first steps, and DFT finished it. No distortion of lower symmetry was looked for, except any that an order of spins or orbitals brings, so the crystal may be unstable against one.", "The values with spin–orbit coupling rest on a further run, with no atom moved and the spins started along c. All the others leave it out. With Pa to Cm we haven't tested the coupling's effect on the formation energy against measurement, and it can differ much between functionals and between programs.", "The hull is built from a list of measured and predicted phases of these elements, in the same method. Most of those were relaxed by a learned potential and then loosely by DFT, which in a few left the potential's cell as it was.", "In our tests the cohesive energies of 22 transition metals missed by 0.4 eV per atom on average, and a compound carries its elements' errors in proportion.", "In our tests the cohesive energies of Th to Cm missed by up to 1 eV per atom.", "A label such as K1 counts that element's sites, in the structure's order.", "Our list of phases has no other structure of this formula, so none was compared.", "Few compounds of Pa have been made, so a missing competing phase is likelier than usual.", "Protactinium has no stable isotope, so this crystal is radioactive.", "Without a U, the gap in r²SCAN+rVV10 of a compound with moments on an open d shell can be several times too narrow.", "With spin–orbit coupling a gap in r²SCAN+rVV10 is usually too narrow, so it needn't be nearer the real one than the gap without.", "r²SCAN+rVV10 can choose the wrong magnetic order, or give one to a crystal that really has none."], "structure": {"cell": {"a": 6.965, "b": 12.067, "c": 7.907, "beta": 107.05}, "sites": [["K", "2a", 0, 0, 0], ["K", "4g", 0, 0.3322, 0], ["Mn", "4h", 0, 0.1665, 0.5], ["Pa", "2d", 0, 0.5, 0.5], ["Se", "4i", 0.2305, 0, 0.7001], ["Se", "8j", 0.2348, 0.3318, 0.6997]], "relaxed_in": "r²SCAN+rVV10", "before_relaxation": {"source": "a calculated one from the Alexandria database", "space_group": "C2/m", "cell": {"a": 7.025, "b": 12.172, "c": 8.009, "beta": 107}, "sites": [["K", "2a", 0, 0, 0], ["K", "4g", 0, 0.3327, 0], ["Mn", "4h", 0, 0.1665, 0.5], ["Pa", "2d", 0, 0.5, 0.5], ["Se", "4i", 0.2281, 0, 0.6965], ["Se", "8j", 0.2343, 0.3313, 0.6963]]}}, "values": {"formation_energy_eV_per_atom": -1.375, "energy_above_hull_meV_per_atom": 10, "cohesive_energy_eV_per_atom": 4.1, "band_gap_eV": 1.39, "gap_is_direct": false, "least_direct_gap_eV": 1.4, "density_g_per_cm3": 4.87, "volume_Å3_per_atom": 26.48, "magnetic_order": "antiferromagnetic", "kind_of_order_is_decided_in_this_method": true, "net_moment_μB_per_formula_unit": 0.0, "formation_energy_with_spin_orbit_eV_per_atom": -1.38, "band_gap_with_spin_orbit_eV": 1.25, "dimensions_of_bonding": 3, "is_polar": false, "nearest_neighbours_Å": {"Mn–Se": 2.76, "Pa–Se": 2.79, "K–Se": 3.22}, "neighbours": {"K1": "6 Se (2 at 3.23 and 4 at 3.26 Å) [KSe₆ octahedron, angles 76 to 104°]", "K2": "6 Se (2 at 3.22, 2 at 3.25 and 2 at 3.26 Å) [KSe₆ octahedron, angles 76 to 104°]", "Mn": "6 Se at 2.76 Å [MnSe₆ octahedron, angles 86 to 93°]", "Pa": "6 Se at 2.79 Å [PaSe₆ octahedron, angles 87 to 93°]", "Se1": "2 Mn at 2.76 Å, 1 Pa at 2.79 Å and 3 K (1 at 3.23 and 2 at 3.26 Å)", "Se2": "2 Mn at 2.76 Å, 1 Pa at 2.79 Å and 3 K (1 at 3.22, 1 at 3.25 and 1 at 3.26 Å)"}, "lowest_mixture_of_other_formulas": [{"formula": "K3PaSe4", "space_group": "P2/c", "share_of_atoms": 0.667, "formation_energy_eV_per_atom": -1.612, "structure_is_by_analogy": true}, {"formula": "MnSe", "space_group": "P6_3/mmc", "share_of_atoms": 0.333, "formation_energy_eV_per_atom": -0.93, "structure_is_from": "the Materials Project"}], "energy_above_that_mixture_meV_per_atom": 10}, "notes_on_the_results": {"notes": ["Through its 6 Se, Mn shares edges with 3 Mn and 3 Pa. Through its 6 Se, Pa shares edges with 6 Mn. That count leaves out K.", "The formation energy is relative to bcc K, antiferromagnetic δ-Mn (lower in r²SCAN+rVV10 than its usual form), tetragonal Pa and trigonal Se.", "The band gap is indirect, from the zone-boundary point k = (0.5, 0.5, 0) to the zone-boundary point k = (0, 1, 0.5). The least direct gap lies at the zone-boundary point k = (0.5, 0.5, 0). Here k is in the reciprocal axes of the conventional cell."]}, "run_times": {"relaxation_and_ground_state": ["The learned potential PET-OMat, first guess at the structure, which DFT may not use (12 atoms): 8 s on 4 vCPUs (Intel Xeon).", "r²SCAN+rVV10 single point, 7 runs (12 atoms, spin-polarised): from 8 s (30 k-points, light settings) to 11 s (30 k-points) on 4 vCPUs (AMD EPYC), summing to 67 s.", "r²SCAN+rVV10 single point, 12 runs (spin-polarised): from 5 s (24 atoms, 15 k-points, light settings) to 42 s (24 atoms, 18 k-points, light settings) on 16 vCPUs, summing to 3.5 min.", "r²SCAN+rVV10 relaxation (12 atoms, 30 k-points, spin-polarised, 5 steps): 17 s on 16 vCPUs (Intel Xeon).", "r²SCAN+rVV10 single point with band energies, 3 runs (12 atoms, spin-polarised): from 14 s (3×3×3 k-mesh, bands at 10 k-points) to 87 s (135 k-points, bands at 74 k-points) on 16 vCPUs (Intel Xeon), summing to 2.4 min.", "r²SCAN+rVV10+SOC single point with band energies, 2 runs (12 atoms, 3×3×3 k-mesh): 28 s (bands at 10 k-points) and 47 s (with a search for the band edges over many further k-points) on 16 vCPUs (Intel Xeon).", "Together these used 2.1 vCPU-hours."]}}